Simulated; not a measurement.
{"defect": "interstitial O", "place": "4.6 Å into the amorphous Hf₀.₅Zr₀.₅O₂ from interface 3, the second interface of SiO₂ with Hf₀.₅Zr₀.₅O₂", "stack": "Hf₀.₅Zr₀.₅O₂/SiO₂ on Si(001)", "series": ["interstitial O in a stack of Hf₀.₅Zr₀.₅O₂/SiO₂ on Si(001), by its depth at interface 3, the second interface of SiO₂ with Hf₀.₅Zr₀.₅O₂"], "model": "The clean cell has 289 atoms and is 10.9 × 10.9 Å in the plane. It repeats 16 Å of Si, 6 Å of amorphous SiO₂, 10 Å of amorphous Hf₀.₅Zr₀.₅O₂ and 6 Å of amorphous SiO₂, with no vacuum. The cell is a periodic stack of 16 Å of Si(001), at its own r²SCAN lattice in the plane, and 10 Å of amorphous Hf₀.₅Zr₀.₅O₂, of about 7.5 g/cm³, with 6 Å of amorphous SiO₂ between them on each side. The channel's two faces have 24 Si–O and 4 Si–H bonds, and 2 Si–Si between their own atoms. The film has just enough oxygen to close every shell. The learned potentials NEP89 and PET-MAD melted the film and cooled it over about 160 ps, with restraints that kept the faces' chosen bonds, the layers and a small dipole, and kept it from crystallising. It was chosen from several such quenches for a clean gap and a weak field in the channel, in r²SCAN, as HfO₂/SiO₂ on Si(001), whose elements were then changed. r²SCAN made and undid 12 defects in it, to let it settle, and relaxed its atoms and its period. A real interface has many local structures, and this is only one model.", "method": "Plane-wave PAW DFT in our DFT code, with waves that fade out about a cutoff of 510 eV and end at 561, the one k-point (¼, ¼, ¼) and 0.01 eV of Gaussian smearing. The meta-GGA r²SCAN and the screened hybrid HSE06 each relaxed all the atoms, at a fixed lattice. The learned potential PET-MAD, which knows no charge, relaxed 76 starts near this site and proposed 26 forms. Rough neutral single points, and then the relaxed states' orbitals, suggested which charges could be stable with the Fermi level between about -1.6 and 2.1 eV on HSE06's scale below. No charge past ±4 was tried, nor past ±2 in a cell that differs from the clean one only by an O atom or an added H. r²SCAN relaxed the likeliest forms, and some that were built by rule, with the charge 0, −1 or −2. In each charge that it held, it also relaxed any new form among the lowest two that another learned potential found from those forms and 32 or more distortions. That search had two rounds, whose starts and forms are counted together, repeats included. The second had more and other distortions, and handed up to twice as many forms to r²SCAN. HSE06 relaxed the lowest of them and further starts, with the charge −1 or −2. Each charge's lowest state was then solved again, in every functional, with a free spin and a search for lower electronic states. A charge counts only if it stays at the defect. Its periodic images are removed by this study's own solution of Komsa and Pasquarello's model, with a Gaussian charge and a fitted dipole between layers of calculated permittivity, lined up at the far atoms. As a check, HSE06 relaxed each state again in a cell of twice the area, without that search. A layer's band edges are calculated apart, in the same functional on a k-mesh, and lined up by the potential at its inner atoms. They are the bulk material's, and lack a thin layer's confinement, though a monolayer's are those of the lone sheet. A crystal's have r²SCAN's shift from spin–orbit coupling, which nothing else has, and a glass's lie in the tails of its bands. No energy has vibrations or temperature.", "known_errors": "Against 10 measured levels of dangling bonds at Si and SiC under SiO₂, HSE06 was 0.58 eV off on average (28% of the gap). That failed our check, as it did no better between like cases than predicting no change. On Si its +1/0 levels were on average 0.31 eV too low (28%), and its 0/−1 levels 0.13 eV too high (12%). On SiC those of a C adatom over a second-layer C, which may not be the measured centre, were 2.01 eV too high (62%). Against 46 measured levels of main-group defects in bulk crystals, placed in the middle of such stacks' channels, HSE06 gave a value for 43, and was 0.13 eV off on average (7% of the gap). That missed our marks, but beat predicting no change between like cases. Against 24 measured levels of transition metals placed likewise, HSE06 was 0.18 eV off on average (13% of the gap). That passed our check. Against 9 measured levels in insulators, which are less surely assigned, HSE06 gave a value for 7, and was 0.54 eV off on average (8% of the insulator's calculated gap), mostly too low. That missed our marks, but beat predicting no change between like cases. Against 36 measured valence offsets at insulators, HSE06 was 0.73 eV off on average (36% of their size), mostly too low. That missed our marks, but beat predicting no change between like cases. HSE06's isotropic hyperfine couplings were a median of 22% from 9 measured ones. That missed our marks, but beat predicting no change between like cases. This stack's HSE06 barrier for holes from Si into amorphous SiO₂, as a mean over its interfaces, is 0.60 eV (13%) under the median of 4 laboratories' measurements. This stack's HSE06 barrier for electrons from the valence edge of Si into amorphous SiO₂, as a mean over its interfaces, is 0.63 eV (15%) under the median of 2 laboratories' measurements. A 4×4 k-mesh moved r²SCAN's formation energies of seven defects by up to 0.03 eV (about 1%) in a stack on Si that is 12 Å wide, and a Si vacancy's by 0.18 eV (about 5%) in one of 11 Å. The search for forms had one round unless the method says two, and it can miss a lower one, above all in a glass. After one round, a harder search put some charge over 0.1 eV lower in r²SCAN in 18 of 70 random defects, by 0.55 eV on average (19% of those formation energies) and up to 1.3. After two, a third round did so in 8 of 50 others, by 0.47 eV on average (23% of those formation energies) and up to 1.0. A state with fewer than two unpaired electrons had our DFT code's light search for lower electronic states, and its standard one lowered none of 180 such states. In 139 defects, VASP's r²SCAN levels on the same structures differed by 0.02 eV on average (0.8% of the first layer's HSE06 gap).", "notes": ["In charge −2 the atoms ended in different forms in HSE06 and r²SCAN, so part of their difference is one of structure.", "A cell of twice the area moves HSE06's energy of charge −2 by +0.20 eV, so the values aren't converged to better than that.", "None of the other charges that were tried gave HSE06 a deep level in that range. This cell can't show a shallow level.", "The defect may have further levels in its own layer's wider gap, since a charge whose orbital lies in the bands of Si can't be kept on it here."], "conventions": "Edges, levels and orbitals count from each functional's own valence edge of Si, where that layer comes nearest to the defect. A formation energy has the Fermi level there, and exchanges atoms with O₂ molecules. Atoms keep their numbers in the clean stack. The near atoms' places count from the defect's centre, with z across the layers. Each is at its periodic image nearest that, so a bond may cross the cell's edge. An IAO charge is an atom's charge in our DFT code's intrinsic atomic orbitals.", "band_edges_eV": {"HSE06": {"Si": {"valence": 0.0, "conduction": 1.13}, "amorphous Hf₀.₅Zr₀.₅O₂": {"valence": -3.22, "conduction": 2.09}, "amorphous SiO₂": {"valence": -3.86, "conduction": 3.61}}, "HISS": {"Si": {"valence": 0.0, "conduction": 1.41}, "amorphous Hf₀.₅Zr₀.₅O₂": {"valence": -3.64, "conduction": 2.46}, "amorphous SiO₂": {"valence": -4.38, "conduction": 4.16}}, "TASK": {"Si": {"valence": 0.0, "conduction": 1.0}, "amorphous Hf₀.₅Zr₀.₅O₂": {"valence": -2.97, "conduction": 2.03}, "amorphous SiO₂": {"valence": -3.63, "conduction": 4.87}}, "r²SCAN": {"Si": {"valence": 0.0, "conduction": 0.76}, "amorphous Hf₀.₅Zr₀.₅O₂": {"valence": -2.73, "conduction": 1.49}, "amorphous SiO₂": {"valence": -3.28, "conduction": 3.09}}, "G₀W₀ from HSE06, in the bulk crystal, on HSE06's scale, with no like correction to the defect's levels": {"known_error": "G₀W₀'s edges aren't shown to be better than the hybrids'. It has no vertex terms or vibrations, its gap of Si is 1.41 eV, or 26% over the 1.12 measured at room temperature, and a start from r²SCAN made seven crystals' gaps 6 to 15% narrower.", "Si": {"valence": -0.55, "conduction": 0.86}}}, "lowest held charges as the Fermi level rises through the gap of Si": {"HSE06": ["−2"], "HISS": ["−2"], "TASK": ["−2"], "r²SCAN": ["−2"]}, "charge_states": [{"charge": "−2", "formation_energy_eV": {"HSE06": -2.64, "HISS": -2.46}, "in_HSE06": {"net_spin_moment_mu_B": 0, "atoms": [{"atom": "O290", "bonds_angstrom": {"Zr174": 2.07, "Zr283": 2.081, "Hf204": 2.134}, "bond_angles_degrees": [102.0, 127.8, 128.9], "iao_charge": -0.79}, {"atom": "O173", "bonds_angstrom": {"Si135": 1.621, "Hf140": 1.961}, "bond_angles_degrees": [131.4], "iao_charge": -0.85, "iao_charge_in_the_clean_stack": -0.85}, {"atom": "Zr208", "bonds_angstrom": {"O128": 2.033, "O286": 2.126, "O125": 2.168, "O256": 2.17, "O273": 2.175, "O200": 2.202, "O277": 2.219}, "iao_charge": 1.61, "iao_charge_in_the_clean_stack": 1.59}, {"atom": "Zr174", "bonds_angstrom": {"O125": 2.031, "O172": 2.036, "O193": 2.047, "O290": 2.07, "O270": 2.077}, "iao_charge": 1.62, "iao_charge_in_the_clean_stack": 1.64}, {"atom": "O263", "bonds_angstrom": {"Zr274": 2.059, "Zr144": 2.067, "Hf182": 2.082}, "bond_angles_degrees": [106.3, 110.5, 111.0], "iao_charge": -0.77, "iao_charge_in_the_clean_stack": -0.81}, {"atom": "O279", "bonds_angstrom": {"Zr274": 1.96, "Zr148": 2.062, "Zr283": 2.389}, "bond_angles_degrees": [99.0, 129.6, 130.7], "iao_charge": -0.75, "iao_charge_in_the_clean_stack": -0.83}, {"atom": "Hf176", "bonds_angstrom": {"O128": 2.013, "O234": 2.043, "O124": 2.048, "O238": 2.08, "O284": 2.14, "O212": 2.158}, "iao_charge": 1.5, "iao_charge_in_the_clean_stack": 1.53}, {"atom": "O200", "bonds_angstrom": {"Si135": 1.657, "Zr208": 2.202, "Hf255": 2.416}, "bond_angles_degrees": [96.8, 118.0, 136.4], "iao_charge": -0.91, "iao_charge_in_the_clean_stack": -0.85}], "new_bonds_angstrom": {"O121–Hf239": 2.71, "Zr174–O290": 2.07, "Hf204–O290": 2.13, "Zr283–O290": 2.08}, "broken_bonds_angstrom": {"O173–Zr208": 3.52, "Zr174–O263": 2.9, "Zr174–O279": 3.16, "Hf176–O200": 3.18, "Hf239–O273": 3.13}, "largest_move_of_a_host_atom_angstrom": {"within 5 Å": 0.74, "beyond": 0.97}, "included_correction_for_periodic_images_eV": -0.62, "near_atoms_angstrom": {"O290": [0.0, 0.0, 0.0], "Zr174": [1.81, 0.68, -0.73], "Zr283": [-1.91, 0.65, -0.51], "Hf204": [0.61, -1.17, 1.68], "O193": [2.09, -1.09, 0.26], "O137": [0.37, 1.06, 2.35], "O128": [-1.63, -1.05, -1.75], "O279": [-0.6, 2.6, -0.05], "O227": [-2.36, 0.08, 1.53], "O273": [-1.14, 1.4, -2.23], "O125": [1.32, 0.53, -2.7], "O172": [2.14, 2.28, 0.48], "O288": [0.13, -3.11, 1.21], "Zr208": [-0.55, -0.38, -3.33], "Hf126": [-1.44, 0.81, 3.1], "Zr148": [0.48, 3.09, 1.63], "O219": [-0.63, -1.1, 3.39], "O212": [-3.78, -0.58, -0.55], "O270": [3.73, -0.01, -1.15], "Zr274": [-0.62, 3.41, -1.84], "O277": [0.94, -2.02, -3.3], "O238": [-1.37, -3.6, -1.09], "O263": [1.35, 3.07, -2.32], "Hf176": [-3.06, -2.42, -1.41], "O124": [-3.25, -2.87, 0.58], "Hf255": [-0.06, -3.72, -2.62], "Hf182": [1.5, 2.04, -4.12], "O200": [-1.34, -2.29, -4.08], "O256": [-2.28, 0.41, -4.38], "O286": [0.46, 0.37, -5.06], "O284": [-4.4, -1.84, -2.97], "Zr144": [2.37, 4.85, -2.57], "O234": [-3.65, -4.19, -2.25], "Si135": [-1.88, -2.34, -5.65], "Hf140": [0.93, -0.9, -6.47], "O173": [-0.93, -1.49, -6.65]}}, "change of HSE06's formation energy in a cell of twice the area, eV": 0.2, "higher_forms_without_the_electronic_search": {"HSE06": [{"eV_higher": 0.05, "net_spin_moment_mu_B": 0, "new_bonds_angstrom": {"O124–Hf150": 2.24, "Hf126–O207": 2.57, "Zr136–O290": 2.03, "O165–Zr274": 2.25, "Hf204–O290": 2.29, "O244–Hf253": 2.41, "O261–Hf268": 2.26, "Zr287–O290": 2.18}, "broken_bonds_angstrom": {"Zr136–O165": 3.32, "Hf150–O178": 2.91, "Hf253–O259": 3.32}}], "r²SCAN": [{"eV_higher": 0.16, "net_spin_moment_mu_B": 0, "new_bonds_angstrom": {"O121–Hf239": 2.74, "Zr174–O290": 2.07, "Hf204–O290": 2.13, "Zr283–O290": 2.09}, "broken_bonds_angstrom": {"O173–Zr208": 3.44, "Zr174–O279": 3.14, "Hf176–O200": 3.1, "Hf239–O273": 3.07, "Hf239–O286": 3.11}}, {"eV_higher": 0.52, "net_spin_moment_mu_B": 0, "new_bonds_angstrom": {"Zr174–O290": 2.03, "Zr208–O290": 2.22, "Zr283–O290": 2.12}, "broken_bonds_angstrom": {"O173–Zr208": 3.6, "Zr174–O279": 2.9, "Hf176–O200": 3.21}}]}}], "to_add_to_HSE06's_formation_energies_eV": {"with O from amorphous SiO₂ that is in equilibrium with the element Si": 4.29}, "charges_tried_and_not_held": {"HSE06": {"−1": "a hole lay in the stack's own filled states, wholly or in part"}, "r²SCAN": {"−1": "a hole lay in the stack's own filled states, wholly or in part"}}, "agreement_of_the_functionals": {"formation_energies_of_one_sign": "1 of 1"}, "run_times": ["r²SCAN relaxation in our DFT code (289 atoms): 153 s on 16 vCPUs (AMD EPYC).", "search of the defect's forms with the learned potential PET-MAD, 2 runs (290 atoms): 368 to 445 s each on 16 vCPUs (Intel Xeon).", "r²SCAN single point with a search for lower states in our DFT code (289 atoms): 189 s on 32 vCPUs (AMD EPYC).", "r²SCAN rough single points on the proposed forms in our DFT code, 5 runs (290 atoms): 48 to 299 s each on 16 vCPUs (AMD EPYC 9755, Intel Xeon 6975P-C).", "r²SCAN relaxation in our DFT code, 16 runs (289 to 290 atoms): 14 to 46 s each on one H100.", "relaxations with a learned potential, and not DFT, 2 runs (290 atoms): 10 to 16 s each on one shared H100.", "r²SCAN single point with a search for lower states in our DFT code, 2 runs (290 atoms): 26 to 30 s each on one H100.", "HSE06 relaxation in our DFT code (289 atoms): 484 s on 32 vCPUs (AMD EPYC).", "HSE06 single point with a search for lower states in our DFT code (289 atoms): 1,316 s on 32 vCPUs (AMD EPYC).", "HSE06 relaxation in our DFT code, 4 runs (290 to 579 atoms): 25 to 83 s each on one H100.", "HSE06 single point with a search for lower states in our DFT code (290 atoms): 66 s on one H100.", "HISS single point with a search for lower states in our DFT code (290 atoms): 91 s on one H100.", "HISS single point with a search for lower states in our DFT code (289 atoms): 1,552 s on 32 vCPUs (AMD EPYC).", "TASK single point with a search for lower states in our DFT code (290 atoms): 20 s on one H100.", "TASK single point with a search for lower states in our DFT code (289 atoms): 173 s on 32 vCPUs (AMD EPYC).", "HSE06 relaxation in our DFT code (578 atoms): 70 s on one H200."]}